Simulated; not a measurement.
{"formula": "AgSn2", "space_group": "I4/mmm", "property": "relaxed structure and formation energy", "method": {"name": "r²SCAN", "program": "dft", "known_error": "On alloys and other crystals with few anions or none in our tests, it missed measured formation enthalpies by 0.05 eV per atom and volumes by 1.5% on average. Its competing phases and elements may have used any of our builds. Put on one zero, their energies agreed within 0.13 meV per atom in nine of ten, but about one magnetic run in fifty ended in another state."}, "notes": ["The values with spin–orbit coupling rest on a further run, with no atom moved. All the others leave it out.", "The hull is built from a list of measured and predicted phases of these elements, in the same method. Most of those were relaxed by a learned potential and then loosely by DFT, which in a few left the potential's cell as it was.", "In our tests the cohesive energies of 22 transition metals missed by 0.4 eV per atom on average, and a compound carries its elements' errors in proportion.", "The states at the Fermi level are averaged over about 0.1 eV.", "The formation energy is relative to fcc Ag and grey Sn.", "r²SCAN puts grey tin, the reference for Sn, about 0.1 eV per atom too far below white tin, the metal (against the real difference in Mehl et al., arXiv:2010.07168). So a metal's formation energy can be about 0.1 eV too high for each Sn atom, as our fit to measured intermetallics also finds, with a wide scatter. That changes its energy above the hull only where elemental Sn is a competing phase."], "structure": {"cell": {"a": 3.229, "c": 13.643}, "sites": [["Ag", "2a", 0, 0, 0], ["Sn", "4e", 0, 0, 0.3521]], "relaxed_in": "r²SCAN", "before_relaxation": {"source": "a calculated one from the Alexandria database", "space_group": "Fmmm", "cell": {"a": 4.595, "b": 4.788, "c": 13.069}, "sites": [["Ag", "4a", 0, 0, 0], ["Sn", "8i", 0, 0, 0.3484]]}}, "values": {"formation_energy_eV_per_atom": 0.171, "energy_above_hull_meV_per_atom": 171, "cohesive_energy_eV_per_atom": 2.96, "band_gap_eV": 0.0, "states_at_fermi_level_per_eV_per_atom": 0.39, "unenhanced_sommerfeld_coefficient_mJ_per_K2_per_mol_of_atoms": 0.91, "density_g_per_cm3": 8.06, "volume_Å3_per_atom": 23.7, "magnetic_order": "none", "formation_energy_with_spin_orbit_eV_per_atom": 0.176, "band_gap_with_spin_orbit_eV": 0.0, "states_at_fermi_level_with_spin_orbit_per_eV_per_atom": 0.38, "dimensions_of_bonding": 3, "is_polar": false, "nearest_neighbours_Å": {"Ag–Sn": 3.05}, "neighbours": {"Ag": "8 Sn at 3.05 Å and 4 Ag at 3.23 Å [cuboctahedron]", "Sn": "4 Ag at 3.05 Å and 8 Sn (4 at 3.23 and 4 at 3.60 Å)"}, "lowest_mixture_of_other_formulas": [{"formula": "Sn", "share_of_atoms": 0.667}, {"formula": "Ag", "share_of_atoms": 0.333}], "energy_above_that_mixture_meV_per_atom": 171}, "notes_on_the_results": {"notes": ["DFT reaches this structure both by itself and after a learned potential has taken the relaxation's first steps. No distortion of lower symmetry was looked for, except any that an order of spins or orbitals brings, so the crystal may be unstable against one.", "The crystal's relaxation began in space group Fmmm with 3 atoms in the primitive cell, and ended within 0.03 Å of the higher symmetry of space group I4/mmm.", "Another structure of this formula, one built by analogy with a form of AuSn₂, in space group Pbca, lies 34 meV per atom below the crystal. That structure has a formation energy of 0.137 eV per atom and 24.8 Å³ per atom, and is listed with 24 atoms in its primitive cell. On its own mesh of k-points, that structure's gap is zero in r²SCAN.", "No lower state came from starting with parallel spins."]}, "run_times": {"relaxation_and_ground_state": ["The learned potential PET-MAD, first guess at the structure, which DFT may not use (3 atoms): 10 s on 4 vCPUs (Intel Xeon).", "r²SCAN single point, 5 runs (3 atoms): from 4 s (432 k-points, light settings) to 14 s (135 k-points, spin-polarised) on 4 vCPUs (Intel Xeon), summing to 43 s.", "r²SCAN relaxation, 4 runs (3 atoms): from 7 s (243 k-points, 4 steps) to 25 s (512 k-points, 13 steps) on 4 vCPUs (Intel Xeon), summing to 53 s.", "r²SCAN relaxation (3 atoms, 3,087 k-points, 7 steps): 12 s on 16 vCPUs (AMD EPYC).", "r²SCAN single point with band energies (3 atoms, 576 k-points, bands at 507 k-points): 21 s on 4 vCPUs (Intel Xeon).", "r²SCAN single point with density of states (3 atoms, 1,944 k-points): 21 s on 4 vCPUs (Intel Xeon).", "r²SCAN+SOC single point with density of states (3 atoms, 1,944 k-points): 14 s on 16 vCPUs (AMD EPYC).", "Together these used 17 vCPU-minutes."]}}